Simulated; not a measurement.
{"material": "amorphous SiO₂/largely crystalline HfO₂ with an oxide layer of 50% Pm and 50% Sm, at 10.9×10¹⁴ cations/cm²", "family": "thinner and thicker dipole layers between amorphous silica and largely crystalline hafnia", "design": {"dopant": "Pm", "codopant": "Sm", "share": 50, "cations": 12}, "added_cations_1e14_per_cm2": {"Pm": 5.44, "Sm": 5.44}, "method": "Learned potentials made this structure. NEP89 quenched the two films, and PET-MAD relaxed them, and then, with every mass set to 25 u, melted the middle of the stack at 5000 K, held it at 3200 K for 4.5 ps, cooled it to 1400 K in 9 ps and then to 100 K, and relaxed it. r²SCAN in our DFT code at 500 eV (PAW, Γ point, dipole correction) then relaxed it for up to 12 steps, towards 0.12 eV/Å. Atoms tagged 0 stayed where the potentials put them, and those tagged 2 moved as one body. The undoped stacks' and crystalline oxides' values were calculated beforehand in our DFT code, with the same PAW files. A threshold shift is the vacuum step of a blank, which is the same stack with a layer of HfO₂, less this stack's. The learned potential is poor for open 4f shells, so it melted La in place of Pm, and only the DFT relaxation tells the two apart. There Pm is trivalent, with its 4f electrons held in the core, so their levels are left out of the gap. The learned potential is poor for open 4f shells, so it melted Y in place of Sm, and only the DFT relaxation tells the two apart. There Sm is trivalent, with its 4f electrons held in the core, so their levels are left out of the gap. The blank's layer has as many cations as this one. What HSE06 adds to the blank is taken from a blank with eight. No cell was tested for whether bonds still join the silica to the hafnia.", "check_against_measurements": "At this dose the method failed its check. With La, Al and Y, mean shifts from the blank were 0.37 V off, where predicting no shift gives 0.29, though the three came out in the measured order. From the stack with no layer, which wasn't the check's zero, they were 0.20 V off. The measured values were interpolated or scaled from other doses, and the other elements and quantities are unchecked at this one. No measured shift was compared for Pm. No measured shift was compared for Sm.", "limits": "There is no silicon channel, gate metal or fixed charge, and the layer was put at the interface by hand. The potentials have no explicit long-range electrostatics. PET-MAD's energies favour large dipoles more than r²SCAN's do, so it probably exaggerates differences between layers. The slab's free faces can set its gap. The melt's height is fixed by an assumed volume for each oxide, which the added thickness mostly repeats.", "note": "This is one small glass. Its step scatters from glass to glass by 0.6 to 1.2 V, depending on the layer, so only the mean of many is a prediction. A state's shares are as our DFT code divides it among the atoms, and another division would give other shares.", "caution": "Some of these results are doubtful; see the notes after them.", "zero_of_the_shifts": "The blank only adds HfO₂ to HfO₂, which should shift nothing, yet its vacuum step lies 0.41 ± 0.05 V from that of the stack with no layer, for an unknown cause. So the zero of these shifts is unsure by about that much, and those from the blank were mostly more negative than the measured ones.", "threshold_shift_of_all_cells_V": {"mean": -0.766, "standard_error": 0.071, "cells": 128, "mean_from_the_stack_with_no_layer": -0.356}, "r2SCAN": {"vacuum_step_hafnia_less_silica_eV": -0.365, "slab_gap_eV": 3.197, "highest_filled_state_shares": {"O": 0.93, "Si": 0.0, "Hf": 0.06, "Sm": 0.01, "Pm": 0.0}, "lowest_empty_state_shares": {"O": 0.48, "Si": 0.07, "Hf": 0.0, "Sm": 0.01, "Pm": 0.45}, "threshold_shift_V": -1.033, "largest_force_left_eV_per_angstrom": 0.117, "dopants": {"Pm": {"effective_coordination_number": 4.93, "oxygen_bond_angstrom": 2.35, "share_of_its_oxygens_on_Si": 0.52, "share_of_its_oxygens_on_Hf": 0.45}, "Sm": {"effective_coordination_number": 5.98, "oxygen_bond_angstrom": 2.365, "share_of_its_oxygens_on_Si": 0.27, "share_of_its_oxygens_on_Hf": 0.58}}, "Si_O_Si_bridges": 41, "oxygens_on_one_Si": 14, "O_O_bonds": 0}, "structure_from_the_learned_potentials": {"cell_angstrom": [10.5, 10.5, 31.0], "elements": "O Si O O O Si Si Si Si O O Si O O Si O O Si O O O Si O O O O O Si Si Si O O O O O Si O Si O Si O O O Si Si O O O Si Si O O Si O Si O O O O O O Si O O Si O O O O O O Si Hf O O Hf O Hf O Hf O O Hf O Hf O O O O O Hf Hf Hf O O Hf O O O Hf O Hf O Hf O O O O Hf Hf Hf Hf O Hf O O O Hf O O O O O Hf O Hf O O O O Hf O O O O Hf O O O O O Hf O O O Sm Sm Pm Sm O O O O Sm Pm O O O O Pm O Pm Sm Pm O O O O O Pm O Sm O O", "tags": "000101101000011110101101111000110100010111000001100111101000011001010111222211211122221111112221221122221111221112222112212122111112211121222211111111111111111111111111111111", "positions_angstrom": [[9.705, 2.914, 5.432], [5.353, 4.503, 6.843], [2.316, 9.972, 5.957], [6.164, 3.434, 10.607], [0.91, 6.389, 7.773], [5.849, 4.609, 15.059], [6.018, 10.485, 11.8], [0.956, 6.766, 6.174], [1.601, 7.099, 11.996], [6.154, 0.969, 8.039], [7.594, 1.298, 5.87], [10.492, 2.656, 8.583], [0.578, 3.699, 7.487], [6.302, 6.615, 17.268], [4.868, 2.578, 10.993], [1.268, 7.078, 10.333], [1.732, 10.22, 10.574], [9.18, 1.547, 6.209], [5.557, 10.168, 10.238], [6.654, 5.392, 6.464], [1.074, 3.668, 11.789], [1.514, 10.072, 12.187], [1.204, 1.643, 8.96], [7.525, 8.224, 19.311], [7.064, 4.0, 15.981], [5.352, 1.492, 12.082], [5.517, 3.369, 14.082], [7.882, 5.614, 7.469], [3.874, 9.891, 6.494], [2.011, 6.292, 8.958], [0.443, 6.958, 13.164], [6.422, 6.029, 10.427], [5.508, 2.968, 6.326], [2.601, 5.816, 12.123], [10.183, 0.298, 5.859], [0.75, 9.684, 6.422], [4.953, 0.424, 5.791], [6.68, 7.242, 15.791], [9.308, 1.839, 7.807], [2.389, 4.452, 11.246], [9.726, 0.223, 10.042], [3.649, 3.484, 11.628], [0.666, 5.363, 5.35], [6.073, 1.426, 6.473], [3.725, 6.947, 6.656], [9.153, 5.271, 6.625], [5.13, 4.514, 8.464], [2.313, 4.844, 9.668], [9.952, 3.597, 11.398], [10.303, 4.247, 6.166], [4.221, 5.457, 6.198], [9.911, 3.477, 9.797], [0.741, 0.138, 9.372], [7.71, 0.071, 11.794], [6.294, 4.674, 9.583], [3.804, 10.355, 8.058], [10.376, 10.19, 12.436], [2.442, 7.147, 5.72], [4.506, 8.368, 6.419], [0.769, 9.697, 8.056], [0.193, 8.203, 5.957], [0.728, 7.407, 14.799], [8.192, 7.801, 15.998], [7.91, 7.113, 8.12], [4.909, 0.551, 9.008], [2.196, 8.564, 12.407], [7.689, 4.542, 8.69], [4.236, 1.853, 9.699], [3.37, 6.848, 8.252], [5.455, 9.58, 12.96], [6.404, 6.097, 14.617], [9.255, 0.555, 11.588], [0.944, 6.579, 25.211], [0.936, 2.576, 23.643], [0.944, 5.102, 23.827], [4.442, 1.325, 25.223], [1.189, 1.008, 19.684], [0.588, 7.387, 21.47], [2.694, 5.428, 25.643], [1.313, 2.174, 21.453], [3.16, 1.331, 21.56], [3.171, 9.04, 22.031], [6.192, 3.988, 24.117], [6.194, 0.176, 25.65], [0.941, 1.322, 25.223], [7.94, 10.355, 23.829], [4.414, 5.243, 20.531], [0.299, 6.211, 15.852], [4.192, 7.968, 19.733], [3.373, 9.425, 17.318], [4.506, 3.041, 21.403], [4.495, 10.33, 21.243], [7.943, 6.578, 25.214], [4.439, 7.825, 23.636], [0.942, 10.357, 23.822], [0.301, 2.457, 18.343], [2.691, 2.618, 25.598], [7.938, 2.578, 23.638], [7.573, 5.23, 19.252], [10.114, 10.212, 19.988], [6.195, 7.868, 25.591], [7.942, 1.326, 25.222], [4.443, 10.353, 23.834], [2.692, 3.986, 24.122], [2.784, 5.66, 18.021], [9.352, 3.787, 22.035], [8.07, 0.001, 20.62], [9.894, 3.987, 17.411], [6.192, 9.24, 24.119], [9.691, 9.242, 24.108], [7.747, 8.243, 21.273], [2.384, 5.409, 16.048], [0.318, 8.889, 15.18], [4.443, 6.572, 25.218], [2.686, 7.871, 25.588], [9.685, 2.622, 25.599], [7.938, 7.828, 23.628], [2.392, 5.038, 20.043], [5.872, 1.418, 21.457], [9.693, 5.433, 25.641], [4.442, 5.102, 23.828], [3.829, 3.056, 19.484], [9.693, 7.873, 25.578], [4.436, 7.137, 21.533], [4.439, 2.574, 23.638], [2.691, 9.239, 24.114], [8.763, 1.573, 15.466], [9.17, 4.928, 11.762], [10.237, 8.893, 18.225], [6.495, 6.599, 21.545], [7.854, 4.948, 21.175], [9.694, 0.178, 25.639], [6.193, 5.426, 25.642], [9.166, 6.588, 21.138], [2.438, 6.439, 21.594], [8.124, 1.829, 21.726], [2.688, 0.176, 25.642], [7.826, 2.849, 20.113], [7.942, 5.105, 23.826], [0.945, 7.827, 23.625], [6.189, 2.619, 25.592], [9.69, 3.99, 24.122], [6.272, 3.921, 22.047], [5.982, 9.097, 21.974], [0.961, 3.557, 19.962], [7.035, 1.111, 18.943], [3.644, 1.234, 17.817], [9.003, 6.625, 18.181], [5.558, 8.721, 18.042], [1.643, 3.958, 14.961], [5.68, 2.325, 17.627], [5.577, 8.418, 15.691], [2.407, 7.164, 15.01], [9.173, 9.933, 16.47], [3.244, 2.516, 14.117], [2.619, 3.802, 21.963], [9.426, 2.145, 11.99], [9.401, 0.956, 18.36], [7.026, 10.409, 17.092], [8.453, 6.737, 10.314], [2.355, 0.504, 13.168], [5.499, 4.633, 18.317], [2.037, 8.167, 18.554], [3.777, 9.317, 14.674], [1.758, 2.132, 17.124], [10.054, 1.183, 21.619], [9.664, 8.952, 21.901], [4.279, 1.055, 15.528], [1.175, 8.923, 20.382], [9.537, 3.722, 15.298], [0.864, 6.414, 19.61], [6.509, 1.705, 15.702], [4.999, 0.063, 19.291], [4.373, 4.81, 15.845]]}, "structure_after_r2SCAN": {"cell_angstrom": [10.5, 10.5, 31.0], "elements": "O Si O O O Si Si Si Si O O Si O O Si O O Si O O O Si O O O O O Si Si Si O O O O O Si O Si O Si O O O Si Si O O O Si Si O O Si O Si O O O O O O Si O O Si O O O O O O Si Hf O O Hf O Hf O Hf O O Hf O Hf O O O O O Hf Hf Hf O O Hf O O O Hf O Hf O Hf O O O O Hf Hf Hf Hf O Hf O O O Hf O O O O O Hf O Hf O O O O Hf O O O O Hf O O O O O Hf O O O Sm Sm Pm Sm O O O O Sm Pm O O O O Pm O Pm Sm Pm O O O O O Pm O Sm O O", "tags": "000101101000011110101101111000110100010111000001100111101000011001010111222211211122221111112221221122221111221112222112212122111112211121222211111111111111111111111111111111", "positions_angstrom": [[9.705, 2.914, 5.432], [5.353, 4.503, 6.843], [2.316, 9.972, 5.957], [6.184, 3.35, 10.579], [0.91, 6.389, 7.773], [6.161, 4.502, 14.424], [6.112, 10.416, 11.686], [0.956, 6.766, 6.174], [1.759, 7.079, 11.906], [6.154, 0.969, 8.039], [7.594, 1.298, 5.87], [10.492, 2.656, 8.583], [0.578, 3.699, 7.487], [6.908, 6.336, 16.638], [4.888, 2.523, 11.03], [1.324, 7.088, 10.292], [1.768, 10.195, 10.526], [9.18, 1.547, 6.209], [5.636, 10.12, 10.142], [6.654, 5.392, 6.464], [1.053, 3.782, 11.742], [1.594, 10.05, 12.143], [1.204, 1.643, 8.96], [7.906, 7.999, 18.754], [7.489, 3.815, 15.105], [5.342, 1.344, 12.037], [5.54, 3.341, 13.506], [7.882, 5.614, 7.469], [3.874, 9.891, 6.494], [2.011, 6.292, 8.958], [0.66, 6.865, 13.108], [6.326, 5.954, 10.439], [5.508, 2.968, 6.326], [2.792, 5.826, 11.963], [10.183, 0.298, 5.859], [0.75, 9.684, 6.422], [4.953, 0.424, 5.791], [7.063, 7.069, 15.169], [9.308, 1.839, 7.807], [2.432, 4.437, 11.193], [9.762, 0.27, 10.044], [3.604, 3.38, 11.595], [0.666, 5.363, 5.35], [6.073, 1.426, 6.473], [3.725, 6.947, 6.656], [9.153, 5.271, 6.625], [5.13, 4.514, 8.464], [2.303, 4.813, 9.61], [9.958, 3.666, 11.34], [10.303, 4.247, 6.166], [4.221, 5.457, 6.198], [9.884, 3.497, 9.757], [0.76, 0.14, 9.365], [7.78, 0.161, 11.771], [6.287, 4.61, 9.583], [3.804, 10.355, 8.058], [10.457, 10.224, 12.424], [2.442, 7.147, 5.72], [4.506, 8.368, 6.419], [0.769, 9.697, 8.056], [0.193, 8.203, 5.957], [1.206, 7.377, 14.624], [8.575, 7.672, 15.276], [7.91, 7.113, 8.12], [4.909, 0.551, 9.008], [2.316, 8.557, 12.302], [7.689, 4.542, 8.69], [4.238, 1.82, 9.721], [3.37, 6.848, 8.252], [5.674, 9.378, 12.764], [6.703, 5.982, 13.963], [9.333, 0.61, 11.593], [1.432, 6.37, 24.632], [1.423, 2.368, 23.064], [1.431, 4.893, 23.248], [4.93, 1.116, 24.644], [1.679, 0.842, 19.027], [1.08, 7.2, 20.885], [3.181, 5.219, 25.064], [1.794, 1.986, 20.864], [3.634, 1.15, 20.967], [3.612, 8.848, 21.468], [6.679, 3.779, 23.538], [6.681, -0.032, 25.071], [1.428, 1.113, 24.644], [8.427, 10.146, 23.25], [4.916, 5.016, 20.001], [0.892, 6.389, 15.892], [4.66, 7.708, 19.216], [3.722, 9.244, 16.767], [4.999, 2.864, 20.846], [4.946, 10.126, 20.725], [8.43, 6.369, 24.635], [4.926, 7.617, 23.057], [1.43, 10.148, 23.243], [0.663, 2.349, 17.769], [3.178, 2.41, 25.018], [8.425, 2.369, 23.058], [7.876, 4.998, 18.695], [10.586, 10.029, 19.423], [6.682, 7.659, 25.012], [8.429, 1.118, 24.642], [4.93, 10.144, 23.255], [3.18, 3.778, 23.542], [3.324, 5.454, 17.57], [9.861, 3.592, 21.476], [8.564, -0.211, 20.07], [10.183, 3.845, 16.876], [6.679, 9.031, 23.54], [10.179, 9.034, 23.528], [8.224, 8.041, 20.713], [2.855, 5.302, 15.636], [1.014, 8.922, 14.902], [4.93, 6.364, 24.639], [3.173, 7.662, 25.009], [10.172, 2.414, 25.02], [8.425, 7.619, 23.05], [2.859, 4.838, 19.547], [6.36, 1.244, 20.811], [10.181, 5.224, 25.062], [4.929, 4.893, 23.249], [4.254, 2.914, 18.939], [10.18, 7.664, 24.999], [4.925, 6.908, 20.985], [4.926, 2.365, 23.059], [3.178, 9.03, 23.534], [9.168, 1.432, 14.918], [9.143, 4.98, 11.688], [10.496, 8.67, 17.754], [6.99, 6.395, 21.011], [8.336, 4.748, 20.589], [10.181, -0.03, 25.06], [6.68, 5.218, 25.063], [9.616, 6.406, 20.477], [2.923, 6.237, 21.075], [8.643, 1.626, 21.167], [3.175, -0.033, 25.063], [8.453, 2.666, 19.56], [8.429, 4.896, 23.247], [1.432, 7.618, 23.046], [6.676, 2.41, 25.013], [10.178, 3.781, 23.543], [6.782, 3.7, 21.467], [6.462, 8.906, 21.405], [1.42, 3.362, 19.376], [7.42, 0.987, 18.412], [3.921, 1.071, 17.416], [9.234, 6.468, 17.628], [5.948, 8.495, 17.521], [1.909, 4.018, 14.537], [6.093, 2.305, 17.061], [5.858, 8.143, 15.212], [2.868, 7.048, 14.608], [9.555, 9.825, 15.913], [3.377, 2.356, 13.994], [3.087, 3.602, 21.394], [9.494, 2.212, 11.984], [9.847, 0.793, 17.795], [7.358, 10.268, 16.492], [8.292, 6.716, 10.341], [2.485, 0.494, 13.049], [5.832, 4.511, 17.773], [2.232, 7.876, 17.802], [4.02, 9.216, 14.423], [2.082, 2.078, 16.45], [10.568, 0.972, 21.045], [10.153, 8.743, 21.328], [4.562, 0.881, 15.142], [1.638, 8.719, 19.76], [9.832, 3.507, 14.782], [1.318, 6.155, 19.113], [6.81, 1.534, 15.079], [5.378, -0.135, 18.771], [4.83, 4.735, 15.44]]}, "notes_on_the_results": {"known_limit": "Where our DFT code holds a lanthanide's 4f shell in the core, it uses pslibrary's PAW files with an added f projector. That projector was set by agreement with VASP, so a repeat in VASP isn't wholly independent. "}, "run_times": ["melt and quench of 2 cells with the learned potential PET-MAD, 64 runs (174 atoms): 3,325 to 5,804 s each on 4 vCPUs (AMD EPYC, Intel Xeon).", "r²SCAN relaxation in our DFT code, 128 runs (174 atoms): 193 to 1,130 s each on 16 vCPUs (AMD EPYC, Intel Xeon).", "HSE06 single point in our DFT code, 4 runs (174 atoms): 570 to 1,102 s each on 16 vCPUs (AMD EPYC, Intel Xeon)."]}